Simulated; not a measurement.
{"molecule": "CrS3", "what": "How chromium trisulfide ionises, takes up an electron and breaks into ions, in the gas", "formula": "CrS3", "about": "Each species is calculated as one molecule in vacuum, in its lowest form found. Molecules are chosen to fill series, and some have never been made.", "series": ["The ions of MS3, in the gas", "The ions of CrSₙ, in the gas", "Ions by the loss of S from MS3, in the gas", "Ions by the loss of S from CrSₙ, in the gas"], "method": {"program": "PySCF 2.15.1, with density fitting. Our own code converges most of its orbitals, by direct minimisation, moves the atoms, and does some of its sums in a faster order.", "structures": "Relaxed in ωB97X-D3(BJ) and def2-TZVP (def2-SVP on C and H past 12 atoms), with core potentials beyond Kr, and with diffuse s and p functions for an anion. Differences of its forces gave the harmonic vibrations. Hirshfeld's charges and spins rest on spherical, spin-restricted Hartree–Fock atoms in their ground configurations, with fractional fillings.", "search": "A neutral's shapes, conformers and spins were searched with the learned potential OrbMol-v2, and then with DFT. Each ion was relaxed in its likely spins, first in def2-SVP, from the neutral's structure, from forms that the potential proposed and, with up to 8 atoms, from stretched and bent ones. It's the lowest form that any start reached, even if its bonds changed. Other isomers weren't searched for, and may lie lower.", "energies": "Differences of single points on those structures, with all electrons and scalar relativity (X2C), in x2c-TZVPPall with diffuse s, p and d functions (on H, x2c-TZVPall with a diffuse s). Each electronic state is the lowest found in ωB97X-D3(BJ), and the other methods start from it. Open shells are unrestricted, and so is a singlet where that was found to lower it. The main method is ωB97M-V, whose VV10 term is added after convergence, and B2GP-PLYP is a double hybrid. Each species has the spin that is lowest in ωB97M-V, unless all three other functionals put another lower. PBE0, and r²SCAN more so, tend to spread a hole or an extra electron too widely, which makes such ions too stable. An anion counts only if it holds its electron, in ωB97M-V and at its own structure, since the energy of one that doesn't depends on the basis.", "CCSD(T)": "On BHandHLYP's determinant of the same state, in x2c-QZVPPall with diffuse s to f functions (on H, x2c-TZVPPall with diffuse s and p). The empty orbitals are cut to the natural ones with fillings over about 10⁻⁴, and MP2 adds the rest. The valence is correlated, with the outer core of groups 1 to 12 and the filled d shell of groups 13 and 14. It isn't extrapolated to a complete basis.", "shared_terms": "Every method's value includes the same spin–orbit shift, from two-component X2C with Boettger's screening, in a split-valence basis, with 30% exact and 70% non-collinear Slater exchange, whose spin part is scaled where a transition metal's spin would otherwise change. In tests that scaling itself lowered a state by up to 0.14 eV (2% of an ionisation energy), and which states had it isn't recorded. The shift can also miss much of a degenerate level's lowering, which matters most in small radicals of heavy metals. Adiabatic values and thresholds are for 0 K, with the same unscaled zero-point energies. Vertical ones have none. An affinity is positive where the anion lies below the neutral."}, "checks_against_measurements": ["On 24 measured vertical ionisation energies of transition metals' compounds (d⁰ and d¹⁰ halides and oxides, metallocenes and two carbonyls), ωB97M-V is off by a mean of 0.22 eV (2.3%), which passes the limit of 5% that was set beforehand, as do its trends. It had no case like this one, so this counts as unchecked.", "On 23 measured adiabatic ionisation energies of transition metals' compounds (small oxides, carbonyls, Cp compounds and three monofluorides), ωB97M-V is off by a mean of 0.22 eV (2.9%), which passes the limit of 5% that was set beforehand, as do its trends. It had no case like this one, so this counts as unchecked.", "On 36 measured adiabatic electron affinities of transition metals' compounds (mostly oxides and carbonyls, with only two halides), ωB97M-V is off by a mean of 0.20 eV (9.8%), which passes the limit of 12% that was set beforehand, as do its trends. It had no case like this one, so this counts as unchecked.", "On 14 measured vertical detachment energies (two thirds of them of metal halides' closed-shell anions), ωB97M-V is off by a mean of 0.13 eV (2.7%), but that is too few to judge. It gave no value for 1 more. Its mean signed error is -2.0%, and its largest is 0.22 eV. Its differences between related molecules are 17% off, and 5 of the 5 that are clearly not zero have the right sign. The other methods' mean errors are PBE0-D3(BJ) 11.1% on 14, r²SCAN-D4 15.0% on 14, B2GP-PLYP-D3(BJ) 5.4% on 14, CCSD(T) 1.2% on 14.", "On 16 measured thresholds of dissociative ionisation (of halomethanes, three hydrides and three carbonyls), ωB97M-V is off by a mean of 0.25 eV (2.1%), which passes the limit of 3% that was set beforehand, as do its trends. It had no case like this one, so this counts as unchecked.", "Vertical affinities and the other thresholds have no check of their own."], "check_of_the_search": "120 of these molecules, of up to 25 atoms, were drawn at random and calculated again from other starts, with twice the search. Of 63 main-group ones, 59 kept their ionisation energies and adiabatic affinity within 0.05 eV (about 0.5% of an ionisation energy), and in 1 a value changed by over 0.2 eV or only one search found the ion. Of 57 with a transition metal, 54 kept their ionisation energies and adiabatic affinity within 0.05 eV (about 0.5% of an ionisation energy), and in none a value changed by over 0.2 eV or only one search found the ion.", "check_in_a_second_code": "Psi4 1.11 repeated ωB97M-V's single points for 56 small molecules drawn at random, from its own first guess and with no search for the electronic state. Of 99 adiabatic ionisation energies and affinities, 88 agree within 0.02 eV (about 0.2% of an ionisation energy, or 1% of an affinity), and 9 differ by over 0.1 eV. In 8 of those Psi4's total energies are the higher, as they would be if it stopped in a higher state. The median difference is 0.3 meV. ", "doubts": ["Some of these results are doubtful; see the notes after them."], "ionisation": {"vertical_ionisation_energy": {"eV": {"ωB97M-V": 9.3, "PBE0-D3(BJ)": 9.33, "r²SCAN-D4": 9.23, "B2GP-PLYP-D3(BJ)": 9.82}, "agreement": "They agree on its sign, and span 0.59 eV (6% of ωB97M-V's).", "no_value": {"CCSD(T)": "Its electronic state wasn't found again."}, "of_which_eV": {"spin–orbit": 0.0}}, "adiabatic_ionisation_energy": {"the_ion_is": "rearranged", "eV": {"ωB97M-V": 7.08, "PBE0-D3(BJ)": 7.27, "r²SCAN-D4": 7.98, "B2GP-PLYP-D3(BJ)": 7.8, "CCSD(T)": 7.99}, "agreement": "They agree on its sign, and span 0.91 eV (13% of ωB97M-V's).", "of_which_eV": {"zero-point": 0.01, "spin–orbit": 0.0}}, "the_ion's_relaxation_from_the_neutral's_structure_in_ωB97M-V_eV": -2.23, "the_orbital_that_is_emptied_in_ωB97M-V": {"percent_on": {"S 3p": 64, "Cr 3d": 28, "Cr 4s": 5}, "rms_radius_Å": 1.9, "note": "One of the two states is a broken-symmetry singlet, which can make this orbital too local.", "without_that_electron_it_is_a": "doublet"}, "notes": ["CrS3⁺ has 1 new S–S contact at a bonding distance (1.95 Å).", "A spectrum is unlikely to show the adiabatic value, since that form is so unlike the neutral, and a barrier may lie between them.", "In the search's def2-SVP, the lowest form with the neutral's bonds is a doublet 2.0 eV higher, which may not be a minimum."]}, "attachment": {"vertical_electron_affinity": {"eV": {"ωB97M-V": 3.5, "PBE0-D3(BJ)": 3.43, "r²SCAN-D4": 3.47, "B2GP-PLYP-D3(BJ)": 3.32, "CCSD(T)": 3.57}, "agreement": "They agree on its sign, and span 0.25 eV (7% of ωB97M-V's).", "of_which_eV": {"spin–orbit": 0.0}}, "adiabatic_electron_affinity": {"eV": {"ωB97M-V": 3.66, "PBE0-D3(BJ)": 3.6, "r²SCAN-D4": 3.61, "B2GP-PLYP-D3(BJ)": 3.48, "CCSD(T)": 3.68}, "agreement": "They agree on its sign, and span 0.20 eV (5% of ωB97M-V's).", "of_which_eV": {"zero-point": -0.01, "spin–orbit": 0.0}}, "anion's_vertical_detachment_energy": {"eV": {"ωB97M-V": 3.66, "PBE0-D3(BJ)": 3.57, "r²SCAN-D4": 3.6, "B2GP-PLYP-D3(BJ)": 3.54, "CCSD(T)": 3.72}, "agreement": "They agree on its sign, and span 0.18 eV (5% of ωB97M-V's).", "of_which_eV": {"spin–orbit": 0.0}}, "the_ion's_relaxation_from_the_neutral's_structure_in_ωB97M-V_eV": -0.17, "the_extra_electron's_orbital_in_the_relaxed_anion_in_ωB97M-V": {"percent_on": {"S 3p": 100}, "rms_radius_Å": 2.4, "note": "One of the two states is a broken-symmetry singlet, which can make this orbital too local.", "without_that_electron_it_is_a": "singlet"}}, "breaking": {"a_threshold_is": "The least energy that an electron has to bring, for two parts at rest in their lowest forms. An ion can appear later than that, since no barrier or rate of breaking is calculated, and attachment happens only at the molecule's resonances, which aren't calculated either. A negative threshold means that the step gives out energy. To break a bond into neutrals or an ion pair, an electron usually has to excite the molecule first, which can take several eV more than the energy given. Only the breaks that are listed were calculated, and another, such as one within a ligand or the loss of H2 or HX, may need less.", "breaks": [{"parts": [{"species": "CrS2", "name": "chromium disulfide", "spins": {"CrS2": "triplet", "CrS2⁺": "quartet", "CrS2⁻": "quartet"}, "in_ωB97M-V_eV": {"adiabatic ionisation energy, to CrS2⁺ (rearranged)": 6.37, "adiabatic electron affinity": 3.38}, "notes": ["CrS2⁺ has 1 new S–S contact at a bonding distance (1.95 Å).", "In the search's def2-SVP, the lowest form with the neutral's bonds is a doublet 2.3 eV higher, which may not be a minimum."]}, {"species": "S", "name": "sulfur atom", "spins": {"S": "triplet", "S⁺": "quartet", "S⁻": "doublet"}, "in_ωB97M-V_eV": {"adiabatic ionisation energy": 10.38, "adiabatic electron affinity": 2.13}}], "thresholds": [{"bond dissociation energy at 0 K": "CrS3 → CrS2 + S", "eV": {"ωB97M-V": 2.84, "PBE0-D3(BJ)": 2.99, "r²SCAN-D4": 3.5, "B2GP-PLYP-D3(BJ)": 3.75, "CCSD(T)": 3.44}, "agreement": "They agree on its sign, and span 0.91 eV (32% of ωB97M-V's).", "of_which_eV": {"zero-point": -0.06, "spin–orbit": 0.0}}, {"dissociative ionisation": "e⁻ + CrS3 → CrS2⁺ (rearranged) + S + 2 e⁻", "eV": {"ωB97M-V": 9.2, "PBE0-D3(BJ)": 9.56, "r²SCAN-D4": 10.69, "B2GP-PLYP-D3(BJ)": 9.86, "CCSD(T)": 10.35}, "agreement": "They agree on its sign, and span 1.49 eV (16% of ωB97M-V's).", "of_which_eV": {"zero-point": -0.02, "spin–orbit": 0.0}, "dissociation_energy_of_CrS3⁺_into_these_in_ωB97M-V_eV": 2.12}, {"dissociative ionisation": "e⁻ + CrS3 → CrS2 + S⁺ + 2 e⁻", "eV": {"ωB97M-V": 13.22, "PBE0-D3(BJ)": 13.39, "r²SCAN-D4": 13.87, "B2GP-PLYP-D3(BJ)": 14.01, "CCSD(T)": 13.69}, "agreement": "They agree on its sign, and span 0.79 eV (6% of ωB97M-V's).", "of_which_eV": {"zero-point": -0.06, "spin–orbit": 0.0}, "dissociation_energy_of_CrS3⁺_into_these_in_ωB97M-V_eV": 6.14}, {"dissociative attachment": "e⁻ + CrS3 → CrS2⁻ + S", "eV": {"ωB97M-V": -0.54, "PBE0-D3(BJ)": -0.3, "r²SCAN-D4": 0.4, "B2GP-PLYP-D3(BJ)": -0.3, "CCSD(T)": 0.0}, "agreement": "They disagree on its sign, and span 0.94 eV (174% of ωB97M-V's).", "of_which_eV": {"zero-point": -0.04, "spin–orbit": 0.0}, "dissociation_energy_of_CrS3⁻_into_these_in_ωB97M-V_eV": 3.12}, {"dissociative attachment": "e⁻ + CrS3 → CrS2 + S⁻", "eV": {"ωB97M-V": 0.71, "PBE0-D3(BJ)": 0.92, "r²SCAN-D4": 1.37, "B2GP-PLYP-D3(BJ)": 1.74, "CCSD(T)": 1.42}, "agreement": "They agree on its sign, and span 1.03 eV (145% of ωB97M-V's).", "of_which_eV": {"zero-point": -0.06, "spin–orbit": -0.02}, "dissociation_energy_of_CrS3⁻_into_these_in_ωB97M-V_eV": 4.37}, {"ion pair": "e⁻ + CrS3 → CrS2⁺ (rearranged) + S⁻ + e⁻", "eV": {"ωB97M-V": 7.08, "PBE0-D3(BJ)": 7.49, "r²SCAN-D4": 8.56, "B2GP-PLYP-D3(BJ)": 7.85, "CCSD(T)": 8.33}, "agreement": "They agree on its sign, and span 1.48 eV (21% of ωB97M-V's).", "of_which_eV": {"zero-point": -0.02, "spin–orbit": -0.02}}]}], "notes": ["In ωB97M-V the lowest dissociative ionisation here is e⁻ + CrS3 → CrS2⁺ (rearranged) + S + 2 e⁻, at 9.20 eV. It's the lowest in the other methods too.", "Of the thresholds given, the lowest whose ion keeps its own bonds is e⁻ + CrS3 → CrS2 + S⁺ + 2 e⁻, at 13.22 eV.", "In ωB97M-V the lowest dissociative attachment here is e⁻ + CrS3 → CrS2⁻ + S, at -0.54 eV. It's the lowest in the other methods too."]}, "structures": [{"species": "CrS3", "spin": "singlet", "⟨S²⟩_in_ωB97M-V": 1.62, "starts_relaxed": {"by the learned potential": 16, "by DFT": 5}, "in_ωB97X-D3(BJ)": {"parts": [{"part": "Cr", "count": 1, "Hirshfeld_charge_e": 0.38, "Hirshfeld_spin": -2.13}, {"part": "S", "count": 3, "distances_Å": {"Cr–S": 2.017}, "Hirshfeld_charge_e": -0.13, "Hirshfeld_spin": 0.71}], "angles_degrees": {"S–Cr–S": [115, 116]}, "zero_point_energy_eV": 0.108, "harmonic_wavenumbers_cm⁻¹": "74 110 110 434 504 505", "atoms_Å": "Cr 0.000 0.000 0.000; S -0.264 1.314 -1.508; S -1.238 0.225 1.576; S 1.921 -0.415 0.455"}}, {"species": "CrS3⁺", "spin": "doublet", "⟨S²⟩_in_ωB97M-V": 2.92, "starts_relaxed": {"by the learned potential": 18, "by DFT": 7}, "in_ωB97X-D3(BJ)": {"parts": [{"part": "Cr", "count": 1, "Hirshfeld_charge_e": 0.63, "Hirshfeld_spin": 3.35}, {"part": "S", "count": 1, "distances_Å": {"Cr–S": 2.105}, "Hirshfeld_charge_e": 0.14, "Hirshfeld_spin": -1.25}, {"part": "S", "count": 1, "distances_Å": {"Cr–S": 2.322}, "Hirshfeld_charge_e": 0.1, "Hirshfeld_spin": -0.53}, {"part": "S", "count": 1, "distances_Å": {"Cr–S": 2.244}, "Hirshfeld_charge_e": 0.14, "Hirshfeld_spin": -0.56}], "angles_degrees": {"S–Cr–S": [51, 106, 156]}, "zero_point_energy_eV": 0.118, "harmonic_wavenumbers_cm⁻¹": "60 106 295 337 422 677", "atoms_Å": "Cr 0.000 0.000 0.000; S 0.670 0.769 -1.842; S 0.202 -0.766 2.183; S 1.832 -0.184 1.283"}}, {"species": "CrS3⁻", "spin": "doublet", "⟨S²⟩_in_ωB97M-V": 1.29, "starts_relaxed": {"by the learned potential": 18, "by DFT": 7}, "in_ωB97X-D3(BJ)": {"parts": [{"part": "Cr", "count": 1, "Hirshfeld_charge_e": 0.27, "Hirshfeld_spin": 2.08}, {"part": "S", "count": 3, "distances_Å": {"Cr–S": 2.036}, "Hirshfeld_charge_e": -0.42, "Hirshfeld_spin": -0.36}], "angles_degrees": {"S–Cr–S": [120]}, "zero_point_energy_eV": 0.118, "harmonic_wavenumbers_cm⁻¹": "112 161 162 406 535 535", "atoms_Å": "Cr 0.000 0.000 0.000; S -0.440 0.958 -1.742; S -1.407 -0.144 1.465; S 1.847 -0.812 0.277"}}], "notes_on_the_results": {"doubts": ["ωB97M-V is 1.25 eV from CCSD(T) for e⁻ + CrS3 → CrS2⁺ (rearranged) + S⁻ + e⁻ (and over 0.35 eV for the adiabatic ionisation energy and 5 more thresholds), so the main value is unsure.", "CCSD(T) is unsure, since its triples move it by 1.52 eV for e⁻ + CrS3 → CrS2⁺ (rearranged) + S + 2 e⁻ (and over 0.6 eV for the adiabatic ionisation energy and 5 more thresholds).", "In ωB97M-V, CrS3 is a mixture of spins (⟨S²⟩ is 1.62, against 0.00 for a pure singlet), and no energy is corrected for that.", "In ωB97M-V, CrS3⁺ is a mixture of spins (⟨S²⟩ is 2.92, against 0.75 for a pure doublet), and no energy is corrected for that.", "In ωB97M-V, CrS3⁻ is a mixture of spins (⟨S²⟩ is 1.29, against 0.75 for a pure doublet), and no energy is corrected for that.", "In ωB97M-V, CrS2 is a mixture of spins (⟨S²⟩ is 2.83, against 2.00 for a pure triplet), and no energy is corrected for that.", "In B2GP-PLYP-D3(BJ), CrS2 slid away from the electronic state that it started in.", "In ωB97M-V, CrS2⁺ is a mixture of spins (⟨S²⟩ is 4.84, against 3.75 for a pure quartet), and no energy is corrected for that.", "In ωB97M-V, CrS2⁻ is a mixture of spins (⟨S²⟩ is 4.07, against 3.75 for a pure quartet), and no energy is corrected for that.", "In ωB97M-V, CrS3⁺ at the neutral's structure is a mixture of spins (⟨S²⟩ is 2.37, against 0.75 for a pure doublet), and no energy is corrected for that.", "In ωB97M-V, CrS3⁻ at the neutral's structure is a mixture of spins (⟨S²⟩ is 1.13, against 0.75 for a pure doublet), and no energy is corrected for that.", "In ωB97M-V, CrS3 at the anion's structure is a mixture of spins (⟨S²⟩ is 1.80, against 0.00 for a pure singlet), and no energy is corrected for that."]}, "run_times": ["search over shapes, conformers and spins, with the learned potential OrbMol-v2, 2 runs (3 to 4 atoms): 14 to 27 s each on 4 vCPUs (AMD EPYC).", "ωB97X-D3(BJ) relaxations of a neutral species, with its vibrations, and its single points in four functionals and with spin–orbit coupling, and its ions at that structure, its Hartree–Fock orbitals and its dipole in small fields, in PySCF, 3 runs (1 to 4 atoms): 23 to 892 s each on 4 vCPUs (AMD EPYC).", "CCSD(T) in a quadruple-zeta basis, in PySCF, 9 runs (3 to 4 atoms): 162 to 884 s each on 8 vCPUs (AMD EPYC, Intel Xeon).", "search over the ions' shapes, conformers and spins, with the learned potential OrbMol-v2, 2 runs (3 to 4 atoms): 17 to 26 s each on 4 vCPUs (AMD EPYC).", "ωB97X-D3(BJ) relaxations of a cation, with its vibrations, and its single points in four functionals and with spin–orbit coupling, in PySCF, 3 runs (1 to 4 atoms): 10 to 731 s each on 4 vCPUs (AMD EPYC).", "ωB97X-D3(BJ) relaxations of an anion, with its vibrations, and its single points in four functionals and with spin–orbit coupling, in PySCF, 3 runs (1 to 4 atoms): 16 to 1,083 s each on 4 vCPUs (AMD EPYC).", "CCSD(T) in a quadruple-zeta basis, in PySCF, 3 runs (1 atoms): 6 to 7 s each on 4 vCPUs (AMD EPYC).", "a repeat of two charges' ωB97M-V single points, for the orbital between them, in PySCF, 3 runs (4 atoms): 88 to 107 s each on 4 vCPUs (AMD EPYC)."]}